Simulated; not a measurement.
{"formula": "V5WAl2", "space_group": "P-4m2", "property": "orbital make-up of the electronic states", "method": {"name": "r²SCAN, with Löwdin's projections of the states", "program": "our DFT code", "known_error": "In our tests on 61 crystals, our DFT code and VASP agreed within 0.05 eV on a centre and 1 point on a share nine times in ten, but another choice of orbitals often changes a share by 10 to 60% of itself, and typically moves a centre by 0.1 eV, or by 0.3 for an early metal's d and 0.7 for a metal's p."}, "notes": ["Our DFT code projects the states on free atoms' orbitals, made orthogonal by Löwdin's method, and our own script averages over energy, so counts and shares are approximate.", "A shell's centre is the mean energy of the middle 80% of its filled states, over all its element's atoms, and its marks are the means around their 10% and 90% points. Its count includes its share of the bonds, so a formally empty shell has one too.", "Energies are from the Fermi level, and states are counted down to −17 eV. A shell may have gaps between its marks, so its centre is a mean and needn't be a level. Weight in a distant band can pull a mark far out, and the centre too.", "Densities of states are of both spins, and are converged to about 5%, except beside narrow peaks and in dips. Those at the Fermi level are averaged over about 0.1 eV, so beside a steep edge they take in its tail.", "The rest of the states lies in shells that aren't named, such as most elements' outer s, or in no orbital, as between the atoms. Most metals' empty p shells aren't projected on, so their neighbours' counts and shares take in part of that weight.", "These states are calculated without spin–orbit coupling, which would split W 5d.", "The remaining notes are on the crystal's structure and ground state.", "r²SCAN can give a metal moments that are too large, or that the real one lacks, and can choose the wrong order."], "structure": {"cell": {"a": 4.753, "c": 4.965}, "sites": [["V", "1a", 0, 0, 0], ["V", "4k", 0.2384, 0.5, 0.2616], ["W", "1d", 0, 0, 0.5], ["Al", "2g", 0, 0.5, 0.7599]], "relaxed_in": "r²SCAN", "starting_structure": "a calculated one from the Open Quantum Materials Database"}, "values": {"filled_shells": {"V 3d": {"electrons_per_atom": 4.0, "centre_eV": -1.44, "lower_mark_eV": -3.4, "upper_mark_eV": -0.2}, "W 5d": {"electrons_per_atom": 5.2, "centre_eV": -2.24, "lower_mark_eV": -4.3, "upper_mark_eV": -0.6}, "Al 3p": {"electrons_per_atom": 2.6, "centre_eV": -2.72, "lower_mark_eV": -4.9, "upper_mark_eV": -0.8}}, "states_at_the_fermi_level_per_eV_per_atom": 1.1, "mean_states_per_eV_per_atom_in_ranges_from_the_fermi_level": {"−1.5 to 0 eV": 1.21, "−0.3 to 0 eV": 1.34, "0 to 0.3 eV": 1.09, "0 to 1.5 eV": 0.69}, "shares_at_the_fermi_level_percent": {"V 3d": 78, "W 5d": 7, "Al 3p": 6, "the rest": 8}, "states_at_the_fermi_level_per_eV_per_atom_of_its_element": {"V 3d": 1.39, "W 5d": 0.65, "Al 3p": 0.27}}, "ground_state": {"method": "r²SCAN", "program": "our DFT code", "energy_above_hull_meV_per_atom": 84, "magnetic_order": "antiferromagnetic"}, "notes_on_the_results": {"notes": ["Within 1.5 eV of the Fermi level the density of states, per eV and atom and averaged over about 0.1 eV, is highest (1.62) at −1.45 eV. It stays above half of that from −2.18 to −0.98 eV, which reaches beyond those 1.5 eV. Within 1.5 eV of the Fermi level it is lowest (0.38) at +0.50 eV."]}, "run_times": {"this_property": ["Our DFT code, r²SCAN single point with density of states (16 atoms, 252 k-points, 1,300-point k-mesh for the density of states, spin-polarised): 95 s on 16 vCPUs (AMD EPYC)."]}}